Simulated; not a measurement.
{"formula": "YRh3Si7", "space_group": "R-3c", "property": "electric field gradients and quadrupole couplings", "method": {"name": "r²SCAN", "program": "dft", "known_error": "In our tests on 74 crystals, 83 quadrupole couplings of various elements lay typically 10% from the measured ones, and within 25% four times in five, though small ones can be far off."}, "notes": ["The gradients are for atoms at rest. Vzz is the tensor's principal value of largest size. A site's number counts its element's sites in the structure's order."], "caution": "Some of these results are doubtful; see the notes after them.", "values": {"sites": {"Y": {"Vzz_1e21_V_per_m2": 2.99, "asymmetry": 0.0}, "Rh": {"Vzz_1e21_V_per_m2": -6.58, "asymmetry": 0.42, "Vzz_axis": "at 47° to its shortest bond (to Si)"}, "Si1": {"Vzz_1e21_V_per_m2": 4.11, "asymmetry": 0.0}, "Si2": {"Vzz_1e21_V_per_m2": 3.96, "asymmetry": 0.67}}}, "structure": {"cell": {"a": 7.594, "c": 19.873}, "sites": [["Y", "6b", 0, 0, 0], ["Rh", "18e", 0.3203, 0, 0.25], ["Si", "6a", 0, 0, 0.25], ["Si", "36f", 0.0114, 0.2008, 0.1374]], "relaxed_in": "r²SCAN", "starting_structure": "a calculated one from the Alexandria database"}, "ground_state": {"method": "r²SCAN", "program": "dft", "energy_above_hull_meV_per_atom": 5, "magnetic_order": "none"}, "notes_on_the_results": {"notes": ["By Löwdin's projections, Rh's d orbitals hold 8.37 electrons, and dxy + dx²−y² − (dxz + dyz)/2 − dz² is −0.20, with z along the axis of Vzz. These counts move charge from anions to cations, so they compare only between sites with like neighbours, and to about 0.03 electron. A positive imbalance makes Vzz more positive, but uneven p orbitals, which aren't counted, often outweigh it.", "At Y, Si1 and Si2, a coarser mesh of k-points may change the gradient by up to a quarter, or by 0.04 × 10²¹ V/m² where it is small."]}, "run_times": {"this_property": ["r²SCAN single point with electric field gradients, 2 runs (22 atoms): 6 s (320 k-points) and 14 s (9×9×9 k-mesh) on 16 vCPUs (AMD EPYC).", "r²SCAN single point (22 atoms, 320 k-points): 14 s on 16 vCPUs (AMD EPYC).", "Together these used 9.1 vCPU-minutes."]}}